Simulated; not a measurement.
{"formula": "VCoNi14", "space_group": "Amm2", "property": "plasma frequency and Fermi velocity", "method": {"name": "r²SCAN", "program": "The DFT code and BoltzTraP2 26.3.1", "known_error": "In our tests on 28 metals, its plasma frequencies missed the measured ones by 13% in the median and were mostly too high, most of all in the magnets Fe and FeSn, at 1.7 and 2.6 times the measured."}, "notes": ["BoltzTraP2 interpolated the bands from 1379 irreducible k-points. The sums over the Fermi surface are at 300 K, without spin–orbit coupling. The plasma frequency is Drude's, unscreened. All electrons are taken to have one mean free path λ, which isn't calculated. Correlations that make electrons heavier are left out.", "These are the figures of the magnetic order that is given, and can change much with that order.", "The remaining notes are on the crystal's structure and ground state.", "r²SCAN puts the magnetic metals Cr, Fe and Co too low in energy beside many of their compounds, so one that has been made can seem unstable, most of all where that element is among its competing phases.", "r²SCAN can give a metal moments that are too large, or that the real one lacks, and can choose the wrong order."], "values": {"plasma_frequency_eV": 3.63, "rms_fermi_velocity_1e5_m_per_s": 2.18, "resistivity_times_mean_free_path_1e-16_ohm_m2": 9.97, "lowest_plasma_frequency_eV": 3.0, "highest_plasma_frequency_eV": 4.01, "resistivity_times_mean_free_path_along_best_axis_1e-16_ohm_m2": 8.01, "resistivity_times_mean_free_path_along_worst_axis_1e-16_ohm_m2": 14.6, "spin_polarisation_of_current_percent": 15}, "structure": {"cell": {"a": 8.087, "b": 4.925, "c": 8.562}, "sites": [["V", "2a", 0, 0, 0], ["Co", "2a", 0, 0, 0.5009], ["Ni", "2b", 0.5, 0, 0.1692], ["Ni", "2b", 0.5, 0, 0.669], ["Ni", "4c", 0.2485, 0, 0.3365], ["Ni", "4c", 0.2498, 0, 0.8358], ["Ni", "4d", 0, 0.249, 0.7503], ["Ni", "4e", 0.5, 0.2496, 0.9189], ["Ni", "8f", 0.2493, 0.249, 0.5856]], "relaxed_in": "r²SCAN", "starting_structure": "a calculated one from the Alexandria database"}, "ground_state": {"method": "r²SCAN", "program": "dft", "energy_above_hull_meV_per_atom": 55, "magnetic_order": "ferrimagnetic"}, "notes_on_the_results": {"notes": ["The plasma frequency is 4.01 eV along b, 3.81 along c and 3.00 along a, with a root mean square of 3.63.", "The resistivity times λ is 8.01 × 10⁻¹⁶ Ω m² along b, 9.28 along c and 14.6 along a, with a harmonic mean of 9.97.", "The mean plasma frequency is 2.76 eV for the majority spin and 2.36 eV for the minority spin, which add in squares. In these sums the two spins have 0.17 and 0.96 states per eV and atom, with root-mean-square velocities of 4.27 and 1.54 × 10⁵ m/s. With one relaxation time, the current's spin polarisation is 15%, in favour of the majority spin."]}, "run_times": {"this_property": ["r²SCAN single point with band energies, 17 runs (16 atoms, 1,296 k-points, spin-polarised): from 1.8 min (bands at 230 k-points) to 5.7 min (bands at 160 k-points) on 16 vCPUs, summing to 62 min.", "BoltzTraP2, band interpolation and Boltzmann transport, 4 runs (16 atoms, 31 bands): from 8 s (90 irreducible k-points) to 26 s (1,379 irreducible k-points) on 4 vCPUs (AMD EPYC), summing to 51 s.", "Together these used 17 vCPU-hours."]}}